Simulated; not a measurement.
{"formula": "MoFePt4", "space_group": "C2/m", "property": "orbital make-up of the electronic states", "method": {"name": "r²SCAN, with Löwdin's projections of the states", "program": "our DFT code", "known_error": "In our tests on 61 crystals, our DFT code and VASP agreed within 0.05 eV on a centre and 1 point on a share nine times in ten, but another choice of orbitals often changes a share by 10 to 60% of itself, and typically moves a centre by 0.1 eV, or by 0.3 for an early metal's d and 0.7 for a metal's p."}, "notes": ["Our DFT code projects the states on free atoms' orbitals, made orthogonal by Löwdin's method, and our own script averages over energy, so counts and shares are approximate.", "A shell's centre is the mean energy of the middle 80% of its filled states, over all its element's atoms, and its marks are the means around their 10% and 90% points. Its count includes its share of the bonds, so a formally empty shell has one too.", "Energies are from the Fermi level, and states are counted down to −12 eV, or −17 for Mo 4d. A shell may have gaps between its marks, so its centre is a mean and needn't be a level. Weight in a distant band can pull a mark far out, and the centre too.", "Densities of states are of both spins, and are converged to about 5%, except beside narrow peaks and in dips. Those at the Fermi level are averaged over about 0.1 eV, so beside a steep edge they take in its tail.", "The rest of the states lies in shells that aren't named, such as most elements' outer s, or in no orbital, as between the atoms. Most metals' empty p shells aren't projected on, so their neighbours' counts and shares take in part of that weight.", "These states are calculated without spin–orbit coupling, which would split Pt 5d.", "The remaining notes are on the crystal's structure and ground state.", "r²SCAN puts the magnetic metals Cr, Fe and Co too low in energy beside many of their compounds, so one that has been made can seem unstable, most of all where that element is among its competing phases.", "r²SCAN can give a metal moments that are too large, or that the real one lacks, and can choose the wrong order."], "structure": {"cell": {"a": 4.739, "b": 8.366, "c": 4.748, "beta": 109.26}, "sites": [["Mo", "2a", 0, 0, 0], ["Fe", "2d", 0, 0.5, 0.5], ["Pt", "4g", 0, 0.337, 0], ["Pt", "4h", 0, 0.1609, 0.5]], "relaxed_in": "r²SCAN", "starting_structure": "a calculated one from the Alexandria database"}, "values": {"filled_shells": {"Mo 4d": {"electrons_per_atom": 5.2, "centre_eV": -3.13, "lower_mark_eV": -6.4, "upper_mark_eV": -0.5}, "Fe 3d": {"electrons_per_atom": 6.4, "centre_eV": -3.61, "lower_mark_eV": -5.7, "upper_mark_eV": -1.0}, "Pt 5d": {"electrons_per_atom": 8.9, "centre_eV": -3.78, "lower_mark_eV": -6.2, "upper_mark_eV": -1.2}}, "states_at_the_fermi_level_per_eV_per_atom": 0.54, "mean_states_per_eV_per_atom_in_ranges_from_the_fermi_level": {"−1.5 to 0 eV": 0.95, "−0.3 to 0 eV": 0.66, "0 to 0.3 eV": 0.52, "0 to 1.5 eV": 0.87}, "shares_at_the_fermi_level_percent": {"Pt 5d": 43, "Mo 4d": 26, "Fe 3d": 19, "the rest": 13}, "states_at_the_fermi_level_per_eV_per_atom_of_its_element": {"Mo 4d": 0.83, "Fe 3d": 0.6, "Pt 5d": 0.35}}, "ground_state": {"method": "r²SCAN", "program": "our DFT code", "energy_above_hull_meV_per_atom": 42, "magnetic_order": "antiferromagnetic"}, "repeats": [{"of": "the analysis of the shells", "report": ["VASP has no result, since this run didn't finish."]}, {"of": "the analysis of the Fermi level", "report": ["VASP has no result, since this run didn't finish."]}], "notes_on_the_results": {"notes": ["Within 1.5 eV of the Fermi level the density of states, per eV and atom and averaged over about 0.1 eV, is highest (1.38) at +1.05 eV. Within 1.5 eV of the Fermi level it is lowest (0.52) at +0.25 eV."]}, "run_times": {"this_property": ["Our DFT code, r²SCAN single point with density of states (24 atoms, 192 k-points, 900-point k-mesh for the density of states, spin-polarised): 7.4 min on 16 vCPUs (AMD EPYC)."]}}